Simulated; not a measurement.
{"formula": "Cr4Se3S3", "space_group": "R3", "property": "electronic permittivity and Born charges", "method": {"name": "HSE06 perturbation theory, with the ions held, on the structure from r²SCAN, in its magnetic order", "program": "dft", "known_error": "In our tests of HSE06 on 15 magnetic insulators, beside four in which it gave no value or didn't finish, the electronic permittivity was typically 6% from the measured one, and no crystal's mean error was much over 10%, except in two compounds of Eu, whose values were 20 and 51% too high."}, "notes": ["The indices and the reflectance, at normal incidence, hold well below the gap and above the vibrations, and the polarisability is by Clausius and Mossotti's relation. A single permittivity is a mean over directions, and the single index and the reflectance follow from the mean electronic permittivity. The principal indices are listed lowest first, and the birefringence is their spread.", "Tensors have x along a and y in the plane of a and b, and a Born tensor is that of the atom at its site's listed position, with a row for each direction of the field. An element's sites are numbered in the structure's order.", "The structure's stability wasn't tested in HSE06.", "The remaining notes are on the crystal's structure and ground state.", "r²SCAN can choose the wrong magnetic order, or give one to a crystal that really has none."], "caution": "Some of these results are doubtful; see the notes after them.", "values": {"electronic_permittivity": 10.9, "refractive_index": 3.3, "principal_refractive_indices": [3.241, 3.326, 3.326], "birefringence": 0.085, "reflectance_below_the_gap": 0.286, "electronic_polarisability_Å3_per_formula_unit": 34.2, "electronic_permittivity_tensor": [[11.1, 0, 0], [0, 11.1, 0], [0, 0, 10.5]], "born_charges_e": [{"site": "Cr1", "mean": 2.01, "tensor": [[2.43, -0.43, 0], [0.43, 2.43, 0], [0, 0, 1.19]]}, {"site": "Cr2", "mean": 3.22, "tensor": [[2.06, -0.1, 0], [0.1, 2.06, 0], [0, 0, 5.55]]}, {"site": "Cr3", "mean": 2.4, "tensor": [[2.83, -0.32, 0], [0.32, 2.83, 0], [0, 0, 1.54]]}, {"site": "Cr4", "mean": 2.53, "tensor": [[3.08, 0.92, 0], [-0.92, 3.08, 0], [0, 0, 1.42]]}, {"site": "Se", "mean": -1.46, "tensor": [[-2.11, -0.04, 0.66], [-0.03, -0.87, 0.05], [0.7, 0.09, -1.41]]}, {"site": "S", "mean": -1.92, "tensor": [[-1.62, -0.54, -0.31], [-0.51, -2.33, -0.55], [-0.44, -0.87, -1.83]]}]}, "structure": {"cell": {"a": 6.117, "c": 17.286}, "sites": [["Cr", "3a", 0, 0, -0.0104], ["Cr", "3a", 0, 0, 0.1542], ["Cr", "3a", 0, 0, 0.3385], ["Cr", "3a", 0, 0, 0.6667], ["Se", "9b", 0.0042, 0.6576, 0.9127], ["S", "9b", 0.0166, 0.345, 0.7394]], "relaxed_in": "r²SCAN", "starting_structure": "a calculated one from the Materials Project"}, "ground_state": {"method": "r²SCAN", "program": "dft", "energy_above_hull_meV_per_atom": 11, "magnetic_order": "antiferromagnetic"}, "notes_on_the_results": {"notes": ["Those differ slightly, which adds to the error of any difference between the runs, and can by itself fail a check.", "The field's first k-mesh was too coarse, so HSE06's response is from a finer one.", "Where the gap without exact exchange is narrow or closed, as it is here, HSE06's electronic permittivity can be far off.", "The remaining notes are on the crystal's structure and ground state.", "Against the structure on which the magnetic orders were first compared, the lowest one's relaxation shifts atoms by up to 0.06 Å.", "Without a U, the gap in r²SCAN of a compound with moments on an open d shell can be several times too narrow."]}, "run_times": {"this_property": ["HSE06 single point (20 atoms, 25 k-points, spin-polarised): 46 s on 16 vCPUs (AMD EPYC).", "HSE06 DFPT permittivity and Born charges with their ground state (20 atoms, 25 k-points, spin-polarised): 75 min on 32 vCPUs (AMD EPYC).", "PBEsol+U single point, 12 runs (20 atoms, spin-polarised): from 9 s (16 k-points, light settings) to 46 s (32 k-points) on 4 vCPUs (AMD EPYC), summing to 5.1 min.", "PBEsol+U single point (20 atoms, 108 k-points, spin-polarised): 13 s on 16 vCPUs (AMD EPYC).", "PBEsol+U search for the lowest filling of the orbitals, 2 runs (20 atoms, 16 k-points, spin-polarised, light settings): 14 to 44 s each on 4 vCPUs (AMD EPYC).", "PBEsol+U single point with band energies, 2 runs (20 atoms, 108 k-points, spin-polarised): 17 s (bands at 12 k-points) and 39 s (bands at 69 k-points) on 16 vCPUs (AMD EPYC).", "HSE06 DFPT permittivity and Born charges with their ground state (20 atoms, 98 k-points, further k-points of its own for the field's response, spin-polarised): 29 min on 32 vCPUs (AMD EPYC).", "Together these used 57 vCPU-hours."]}}